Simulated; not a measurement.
{"formula": "MoCrAl", "space_group": "I4mm", "property": "electric field gradients and quadrupole couplings", "method": {"name": "r²SCAN", "program": "dft", "known_error": "In our tests on 74 crystals, none a known magnet or with a U, 83 quadrupole couplings lay typically 10% from the measured ones, but small ones can be far off, and in four salts with nearly degenerate d orbitals Fe's Mössbauer splittings were mostly 1.6 to 3 times too large."}, "notes": ["The gradients are for atoms at rest. Vzz is the tensor's principal value of largest size. A coupling is the size of eQVzz/h, for the isotope's tabulated quadrupole moment Q (Stone, IAEA, INDC(NDS)-0833, 2021).", "The gradients are those of the magnetic state, whose order, uneven filling of the orbitals or slight distortion can give a site a gradient or an asymmetry that the structure's symmetry forbids. Where it makes a site's atoms differ, the largest is given. An NQR line leaves out the hyperfine field of that order, which would split it.", "The remaining notes are on the crystal's structure and ground state.", "r²SCAN puts the magnetic metals Cr, Fe and Co too low in energy beside many of their compounds, so one that has been made can seem unstable, most of all where that element is among its competing phases.", "r²SCAN can give a metal moments that are too large, or that the real one lacks, and can choose the wrong order."], "caution": "Some of these results are doubtful; see the notes after them.", "values": {"sites": {"Mo": {"Vzz_1e21_V_per_m2": 0.41, "asymmetry": 0.0, "isotope": "95Mo", "quadrupole_coupling_size_MHz": 0.218, "highest_NQR_line_MHz": 0.066}, "Cr": {"Vzz_1e21_V_per_m2": -1.74, "asymmetry": 0.0, "isotope": "53Cr", "quadrupole_coupling_size_MHz": 6.31, "highest_NQR_line_MHz": 3.16}, "Al": {"Vzz_1e21_V_per_m2": -1.25, "asymmetry": 0.0, "Vzz_axis": "along c (along its bonds to Cr and Mo)", "isotope": "27Al", "quadrupole_coupling_size_MHz": 4.45, "highest_NQR_line_MHz": 1.33}}}, "structure": {"cell": {"a": 3.114, "c": 8.843}, "sites": [["Mo", "2a", 0, 0, 0], ["Cr", "2a", 0, 0, 0.3541], ["Al", "2a", 0, 0, 0.6799]], "relaxed_in": "r²SCAN", "starting_structure": "a calculated one from the Alexandria database"}, "ground_state": {"method": "r²SCAN", "program": "dft", "energy_above_hull_meV_per_atom": 135, "magnetic_order": "antiferromagnetic"}, "notes_on_the_results": {"notes": ["By Löwdin's projections, Al's p orbital along the axis of Vzz holds 0.85 electrons, and the two across it 0.76 each on average. These counts move charge from anions to cations, so they compare only between sites with like neighbours, and to about 0.03 electron. In our tests an imbalance of under 0.2 electron followed the gradient poorly.", "At Mo and Cr, a coarser mesh of k-points may change the gradient by up to a quarter, or by 0.04 × 10²¹ V/m² where it is small."]}, "run_times": {"this_property": ["r²SCAN single point with electric field gradients, 2 runs (6 atoms, spin-polarised): 18 s (2,000 k-points) and 51 s (4,732 k-points) on 16 vCPUs.", "r²SCAN single point (6 atoms, 968 k-points, spin-polarised): 37 s on 4 vCPUs (Intel Xeon).", "Together these used 21 vCPU-minutes."]}}